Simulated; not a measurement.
{"formula": "NbPtGa2", "space_group": "P4/mmm", "property": "electric field gradients and quadrupole couplings", "method": {"name": "r²SCAN", "program": "dft", "known_error": "These runs use's own PAW data, which differ from the ground state's."}, "notes": ["The gradients are for atoms at rest. Vzz is the tensor's principal value of largest size. A coupling is the size of eQVzz/h, for the isotope's tabulated quadrupole moment Q (Stone, IAEA, INDC(NDS)-0833, 2021).", "Spin–orbit coupling is left out, which can move the gradients at and beside Pt. In our tests it moved some heavy elements' by next to nothing, and Bi's in Bi₂Se₃ by over half.", "We haven't compared a gradient at Pt with measurement, so the known error doesn't cover it."], "caution": "Some of these results are doubtful; see the notes after them.", "values": {"sites": {"Nb": {"Vzz_1e21_V_per_m2": 1.66, "asymmetry": 0.0, "isotope": "93Nb", "quadrupole_coupling_size_MHz": 12.8, "highest_NQR_line_MHz": 2.13}, "Pt": {"Vzz_1e21_V_per_m2": 19.9, "asymmetry": 0.0, "Vzz_axis": "along c"}, "Ga": {"Vzz_1e21_V_per_m2": 7.51, "asymmetry": 0.39, "isotope": "69Ga", "quadrupole_coupling_size_MHz": 31.1, "highest_NQR_line_MHz": 15.9}}}, "structure": {"cell": {"a": 4.071, "c": 3.758}, "sites": [["Nb", "1a", 0, 0, 0], ["Pt", "1c", 0.5, 0.5, 0], ["Ga", "2e", 0, 0.5, 0.5]], "relaxed_in": "r²SCAN", "starting_structure": "a calculated one from the Alexandria database"}, "ground_state": {"method": "r²SCAN", "program": "dft", "energy_above_hull_meV_per_atom": 122, "magnetic_order": "none"}, "notes_on_the_results": {"notes": ["By Löwdin's projections in the DFT code, Pt's d orbitals hold 8.96 electrons, and dxy + dx²−y² − (dxz + dyz)/2 − dz² is −0.12, with z along the axis of Vzz. These counts move charge from anions to cations, so they compare only between sites with like neighbours, and to about 0.03 electron. A positive imbalance makes Vzz more positive, but uneven p orbitals, which aren't counted, often outweigh it.", "The gradient at Pt is what is left of large parts that cancel.", "At Nb and Ga, a coarser mesh of k-points may change the gradient by up to a quarter, or by 0.04 × 10²¹ V/m² where it is small."]}, "run_times": {"this_property": ["r²SCAN single point with electric field gradients (4 atoms, 15,680 k-points): 3.0 min on 4 vCPUs (Intel Xeon).", "r²SCAN single point with electric field gradients on a coarser k-mesh as a check (4 atoms, 5,880 k-points): 27 s on 4 vCPUs (Intel Xeon).", "r²SCAN single point (4 atoms, 3,380 k-points): 28 s on 4 vCPUs (Intel Xeon).", "Together these used 16 vCPU-minutes."]}}